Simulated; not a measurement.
{"material": "Y₂Au on BAs(001)", "family": "metallic compounds on III–V and II–VI semiconductors", "design": {"semiconductor": "BAs", "face": "(001)", "contact": "Y2Au"}, "name": "Y₂Au on BAs(001)", "semiconductor": "BAs", "semiconductor_face": "(001)", "contact": "Y2Au", "contact_structure": "relaxed from COD 2018284", "contact_space_group": "Pnma", "spin": "none, so any magnetic order is left out", "terminating_element": null, "segregated_element": null, "method": "Periodic cells of alternating semiconductor and contact, each with two interfaces and its own orientation of the contact, which takes the strain. The learned potential PET-MAD chose each cell's endings and arrangement. Our DFT code then relaxed all but the semiconductor's middle in r²SCAN (PAW, 480 eV). A barrier joins r²SCAN's Fermi level to the bulk's HSE06 band edges through the electrostatic potential in that middle, with spin–orbit coupling in the valence edge. It and the interface energy are means of the cell's two interfaces. The interface energy is against the bulk semiconductor and the strained contact, whose strain energy is the learned potential's, at the chemical potentials given, which are in the middle of any range that is left free, and against the pure element for any added atoms. That with no reservoir has each cell at the potentials that favour it least, of those that the two crystals allow. A relaxation has settled once its forces are under 0.12 eV/Å and the next step promises under 0.03 eV, or once they are under 0.35 eV/Å and two steps have gained under 0.03 eV.", "check_against_measurements": {"summary": "This method failed its comparison with measurements on such contacts. Against 47 published barriers of cleanly laid contacts on III–V crystals, nearly all pure metals and two on an antimony-covered face, it was 0.30 eV off (root mean square), and 0.19 eV too low on average. The difference between two contacts on one crystal was 0.22 eV off, which is worse than the 0.17 eV of predicting none, though the difference between two semiconductors under one metal did beat that. These compounds, the ordered alloys and interface energies are unchecked. So these values are this method's, and aren't known to be a real contact's.", "properties": {}}, "notes": ["arsenic's chemical potential is against its layers as r²SCAN relaxed them, which lie much further apart than in grey arsenic", "every interface is clean and at 0 K; the search lets the outer 3 to 4 Å of each crystal mix, which for a reactive metal can take up most or all of the contact, as that may be only 11 Å thick", "the search is short and can miss the lowest arrangement, and the barriers have no image lowering or band bending", "the k-mesh is shifted to leave out the zone's centre, so states at a band's very edge aren't sampled; a negative barrier means that the Fermi level lies in the band, and its size is rough", "VASP supplied the band edges' small steps from the k-mesh to the true extrema, and the spin–orbit shift"], "caution": "Some of these results are doubtful; see the notes after them.", "electron_barrier_eV": 0.91, "hole_barrier_eV": 0.85, "hse06_band_gap_eV": 1.76, "interface_energy_J_per_m2": -0.6, "interface_energy_with_no_reservoir_J_per_m2": -0.24, "values_are": "means over the cells", "cells_without_a_result": 0, "barrier_standard_error_eV": 0.1, "barrier_standard_error_is": "from the 0.14 eV by which such a contact's cells usually scatter", "chemical_potentials_against_the_elements_eV": {"B": -0.1, "As": -0.1, "Y": -0.55, "Au": -1.1}, "cells": [{"contact_face": "(011)", "contact_strains_percent": [-0.6, -5.3], "area_angstrom2": 68.7, "formula": "As64Au12B54Y27", "electron_barrier_eV": 0.93, "hole_barrier_eV": 0.83, "interface_energy_J_per_m2": -0.7, "rough_electron_barriers_at_the_semiconductors_upper_and_lower_faces_from_the_field_in_its_middle_eV": [1.04, 0.82], "k_mesh": [4, 4, 1], "largest_force_eV_per_angstrom": 0.094, "relaxation_settled": true, "thickest_mixed_layer_angstrom": 2.4, "contact_atoms": 39, "contact_atoms_over_3.6_angstrom_from_the_semiconductors": 17, "structure_from_the_learned_potential": {"lattice_angstrom": [[6.769, 0.0, 0.0], [0.0, 10.154, 0.0], [0.422, 2.22, 39.862]], "species": ["Au", "Au", "Y", "Y", "Au", "Au", "As", "As", "Y", "Y", "Y", "Y", "Y", "As", "As", "As", "As", "As", "As", "B", "B", "B", "B", "B", "B", "As", "As", "As", "As", "As", "As", "B", "B", "B", "B", "B", "B", "As", "As", "As", "As", "As", "As", "B", "B", "B", "B", "B", "B", "As", "As", "As", "As", "As", "As", "B", "B", "B", "B", "B", "B", "As", "As", "As", "As", "As", "As", "B", "B", "B", "B", "B", "B", "As", "As", "As", "As", "As", "As", "B", "B", "B", "B", "B", "B", "As", "As", "As", "As", "As", "As", "B", "B", "B", "B", "B", "B", "As", "As", "As", "As", "As", "As", "B", "B", "B", "B", "B", "B", "As", "As", "As", "As", "As", "As", "B", "B", "B", "B", "B", "B", "As", "As", "As", "As", "As", "As", "Y", "Y", "Y", "Y", "As", "As", "Au", "Y", "Y", "Au", "Y", "Y", "Au", "Au", "Y", "Y", "Y", "Y", "Y", "Y", "Au", "Au", "Au", "Au", "Y", "Y", "Y", "Y", "Y", "Y"], "cartesian_positions_angstrom": [[0.765, 2.629, -16.53], [0.306, 7.624, -16.36], [4.624, 3.242, -16.115], [3.141, 7.81, -16.115], [5.153, 5.982, -15.086], [4.07, 0.098, -15.116], [2.233, 4.438, -15.034], [6.203, 1.576, -14.42], [2.134, 1.71, -13.866], [6.641, 8.886, -13.518], [0.038, 4.622, -13.167], [3.382, 8.693, -12.544], [3.438, 4.926, -12.568], [1.556, 6.786, -11.538], [5.241, 6.803, -11.504], [5.093, 2.954, -11.333], [5.119, 0.387, -11.333], [1.61, 0.241, -11.34], [1.666, 3.106, -11.309], [3.394, 6.775, -10.317], [3.371, 0.054, -10.167], [3.388, 3.321, -10.151], [0.02, 6.782, -10.148], [6.758, 3.318, -10.109], [6.751, 0.078, -10.088], [3.395, 5.081, -9.044], [3.389, 8.461, -9.036], [6.769, 5.07, -8.994], [6.772, 8.482, -8.979], [3.37, 1.687, -8.877], [0.008, 1.699, -8.832], [1.697, 5.075, -7.812], [1.697, 8.471, -7.804], [5.078, 5.083, -7.808], [5.076, 8.463, -7.805], [5.068, 1.692, -7.713], [1.697, 1.696, -7.697], [1.702, 6.772, -6.609], [5.069, 6.772, -6.603], [5.064, 3.407, -6.568], [5.066, 10.136, -6.564], [1.707, 10.138, -6.559], [1.707, 3.408, -6.563], [3.387, -0.009, -5.362], [3.386, 3.401, -5.366], [3.385, 6.77, -5.395], [0.0, -0.015, -5.38], [-0.001, 3.402, -5.383], [0.001, 6.77, -5.406], [3.385, 1.697, -4.183], [3.385, 5.088, -4.182], [3.386, 8.454, -4.182], [0.001, 1.695, -4.196], [-0.0, 5.086, -4.19], [0.001, 8.454, -4.19], [5.077, 8.461, -2.992], [5.077, 1.692, -2.992], [5.077, 5.077, -2.992], [1.692, 8.461, -2.992], [1.692, 1.692, -2.992], [1.692, 5.077, -2.992], [5.077, 0.0, -1.795], [5.077, 3.384, -1.795], [5.077, 6.769, -1.795], [1.692, 0.0, -1.795], [1.692, 3.384, -1.795], [1.692, 6.769, -1.795], [0.0, 6.769, -0.598], [0.0, 0.0, -0.598], [0.0, 3.384, -0.598], [3.384, 6.769, -0.598], [3.384, 0.0, -0.598], [3.384, 3.384, -0.598], [0.0, 8.461, 0.598], [0.0, 1.692, 0.598], [0.0, 5.077, 0.598], [3.384, 8.461, 0.598], [3.384, 1.692, 0.598], [3.384, 5.077, 0.598], [1.692, 5.077, 1.795], [1.692, 8.461, 1.795], [1.692, 1.692, 1.795], [5.077, 5.077, 1.795], [5.077, 8.461, 1.795], [5.077, 1.692, 1.795], [1.692, 6.769, 2.992], [1.692, 0.0, 2.992], [1.692, 3.384, 2.992], [5.077, 6.769, 2.992], [5.077, 0.0, 2.992], [5.077, 3.384, 2.992], [3.385, 3.381, 4.184], [3.384, 6.766, 4.186], [3.384, 0.002, 4.187], [-0.002, 3.384, 4.188], [-0.001, 6.767, 4.185], [-0.002, 0.0, 4.189], [3.387, 5.07, 5.38], [3.384, 8.461, 5.377], [3.385, 1.695, 5.388], [-0.002, 5.078, 5.385], [-0.001, 8.457, 5.381], [-0.003, 1.694, 5.389], [5.073, 8.458, 6.576], [1.697, 5.072, 6.571], [5.072, 5.071, 6.585], [1.693, 8.461, 6.574], [5.074, 1.693, 6.596], [1.691, 1.692, 6.584], [1.7, 6.761, 7.749], [5.063, 6.771, 7.764], [5.075, 10.14, 7.776], [1.685, 3.39, 7.772], [1.686, 10.152, 7.763], [5.081, 3.389, 7.791], [6.772, 6.762, 8.919], [3.372, 0.004, 8.958], [3.378, 3.384, 8.97], [6.771, 0.004, 8.972], [6.773, 3.375, 9.004], [3.375, 6.77, 8.994], [6.775, 8.439, 10.136], [3.361, 1.685, 10.15], [0.044, 5.092, 10.198], [3.318, 5.063, 10.222], [6.793, 1.674, 10.228], [3.354, 8.494, 10.234], [1.654, 6.608, 12.021], [5.035, 3.261, 11.856], [5.08, 6.977, 11.899], [1.763, 0.272, 12.025], [0.109, 8.484, 13.534], [3.077, 2.326, 13.876], [6.71, 5.653, 14.358], [4.923, 0.131, 14.512], [3.771, 5.071, 14.735], [1.111, 0.311, 15.128], [0.641, 3.096, 15.408], [1.688, 7.697, 15.85], [4.553, 7.83, 16.183], [4.586, 2.811, 16.383], [2.832, 0.811, 17.422], [6.08, 5.69, 17.38], [2.725, 4.763, 18.061], [6.299, 9.883, 17.719], [5.257, 2.625, 19.176], [3.798, 7.859, 18.95], [0.956, 7.648, 19.017], [1.323, 2.594, 19.26], [4.348, 5.343, 20.56], [4.447, 0.25, 20.636], [1.584, 0.08, 20.607], [0.382, 5.147, 20.548], [3.019, 3.066, 21.872], [5.926, 8.186, 21.659], [2.504, 7.137, 22.052], [6.435, 2.239, 22.676]]}, "structure_relaxed_in_r2scan": {"lattice_angstrom": [[6.769, 0.0, 0.0], [0.0, 10.154, 0.0], [0.412, 2.013, 39.89]], "species": ["Au", "Au", "Y", "Y", "Au", "Au", "As", "As", "Y", "Y", "Y", "Y", "Y", "As", "As", "As", "As", "As", "As", "B", "B", "B", "B", "B", "B", "As", "As", "As", "As", "As", "As", "B", "B", "B", "B", "B", "B", "As", "As", "As", "As", "As", "As", "B", "B", "B", "B", "B", "B", "As", "As", "As", "As", "As", "As", "B", "B", "B", "B", "B", "B", "As", "As", "As", "As", "As", "As", "B", "B", "B", "B", "B", "B", "As", "As", "As", "As", "As", "As", "B", "B", "B", "B", "B", "B", "As", "As", "As", "As", "As", "As", "B", "B", "B", "B", "B", "B", "As", "As", "As", "As", "As", "As", "B", "B", "B", "B", "B", "B", "As", "As", "As", "As", "As", "As", "B", "B", "B", "B", "B", "B", "As", "As", "As", "As", "As", "As", "Y", "Y", "Y", "Y", "As", "As", "Au", "Y", "Y", "Au", "Y", "Y", "Au", "Au", "Y", "Y", "Y", "Y", "Y", "Y", "Au", "Au", "Au", "Au", "Y", "Y", "Y", "Y", "Y", "Y"], "cartesian_positions_angstrom": [[0.737, 2.716, -16.637], [0.365, 7.814, -16.522], [4.623, 3.396, -16.212], [3.167, 8.007, -16.288], [5.178, 6.223, -15.156], [4.133, 0.21, -15.206], [2.222, 4.337, -15.072], [6.172, 1.771, -14.422], [2.09, 1.657, -13.941], [6.439, 8.911, -13.715], [0.018, 4.652, -13.302], [3.302, 8.665, -12.72], [3.436, 4.985, -12.711], [1.576, 6.771, -11.539], [5.204, 6.831, -11.48], [5.083, 2.995, -11.353], [5.102, 0.365, -11.367], [1.599, 0.193, -11.4], [1.686, 3.144, -11.384], [3.391, 6.769, -10.304], [3.366, 0.046, -10.201], [3.384, 3.329, -10.165], [0.016, 6.79, -10.178], [6.766, 3.311, -10.163], [6.747, 0.087, -10.132], [3.392, 5.078, -9.035], [3.386, 8.466, -9.042], [6.767, 5.068, -9.022], [6.774, 8.489, -9.003], [3.358, 1.684, -8.922], [0.009, 1.7, -8.878], [1.694, 5.07, -7.818], [1.699, 8.475, -7.81], [5.078, 5.073, -7.814], [5.075, 8.462, -7.813], [5.063, 1.69, -7.74], [1.694, 1.692, -7.716], [1.695, 6.77, -6.615], [5.076, 6.768, -6.611], [5.066, 3.398, -6.579], [5.07, 10.139, -6.577], [1.7, 10.14, -6.565], [1.699, 3.403, -6.571], [3.387, -0.009, -5.373], [3.384, 3.397, -5.374], [3.384, 6.768, -5.403], [-0.001, -0.012, -5.383], [-0.002, 3.394, -5.386], [0.001, 6.769, -5.405], [3.385, 1.694, -4.188], [3.385, 5.084, -4.188], [3.385, 8.455, -4.188], [-0.0, 1.692, -4.194], [-0.001, 5.082, -4.192], [-0.0, 8.455, -4.191], [5.077, 8.461, -2.992], [5.077, 1.692, -2.992], [5.077, 5.077, -2.992], [1.692, 8.461, -2.992], [1.692, 1.692, -2.992], [1.692, 5.077, -2.992], [5.077, 0.0, -1.795], [5.077, 3.384, -1.795], [5.077, 6.769, -1.795], [1.692, 0.0, -1.795], [1.692, 3.384, -1.795], [1.692, 6.769, -1.795], [0.0, 6.769, -0.598], [0.0, 0.0, -0.598], [0.0, 3.384, -0.598], [3.384, 6.769, -0.598], [3.384, 0.0, -0.598], [3.384, 3.384, -0.598], [0.0, 8.461, 0.598], [0.0, 1.692, 0.598], [0.0, 5.077, 0.598], [3.384, 8.461, 0.598], [3.384, 1.692, 0.598], [3.384, 5.077, 0.598], [1.692, 5.077, 1.795], [1.692, 8.461, 1.795], [1.692, 1.692, 1.795], [5.077, 5.077, 1.795], [5.077, 8.461, 1.795], [5.077, 1.692, 1.795], [1.692, 6.769, 2.992], [1.692, 0.0, 2.992], [1.692, 3.384, 2.992], [5.077, 6.769, 2.992], [5.077, 0.0, 2.992], [5.077, 3.384, 2.992], [3.384, 3.384, 4.184], [3.384, 6.768, 4.186], [3.385, 0.002, 4.189], [0.0, 3.388, 4.192], [0.0, 6.767, 4.187], [0.0, 0.0, 4.193], [3.381, 5.074, 5.38], [3.378, 8.46, 5.38], [3.392, 1.699, 5.385], [-0.008, 5.082, 5.393], [-0.005, 8.455, 5.384], [0.005, 1.699, 5.39], [5.066, 8.457, 6.574], [1.695, 5.077, 6.581], [5.059, 5.081, 6.589], [1.688, 8.451, 6.58], [5.083, 1.701, 6.588], [1.706, 1.692, 6.584], [1.685, 6.76, 7.787], [5.047, 6.775, 7.786], [5.084, 10.149, 7.755], [1.702, 3.39, 7.778], [1.703, 10.145, 7.768], [5.09, 3.399, 7.797], [6.739, 6.766, 8.958], [3.416, -0.001, 8.958], [3.389, 3.371, 8.996], [6.771, 0.004, 8.952], [6.81, 3.383, 9.008], [3.357, 6.771, 9.043], [6.707, 8.48, 10.137], [3.347, 1.66, 10.149], [0.011, 5.071, 10.226], [3.264, 5.031, 10.247], [6.752, 1.676, 10.182], [3.369, 8.543, 10.259], [1.852, 6.821, 11.795], [5.053, 3.157, 11.779], [5.255, 6.837, 11.744], [1.685, 0.353, 11.977], [0.17, 8.339, 13.511], [3.11, 2.185, 13.93], [6.733, 5.537, 14.334], [4.858, -0.09, 14.349], [3.776, 4.988, 14.602], [0.998, 0.212, 15.026], [0.592, 2.94, 15.437], [1.691, 7.596, 15.842], [4.484, 7.715, 16.158], [4.559, 2.725, 16.306], [2.816, 0.69, 17.26], [6.08, 5.576, 17.292], [2.735, 4.707, 17.972], [6.27, 9.836, 17.597], [5.252, 2.574, 19.092], [3.8, 7.773, 18.966], [0.948, 7.608, 18.88], [1.283, 2.542, 19.05], [4.368, 5.283, 20.502], [4.45, 0.232, 20.576], [1.615, 0.036, 20.457], [0.42, 5.131, 20.458], [3.028, 3.022, 21.737], [5.943, 8.184, 21.635], [2.527, 7.106, 22.096], [6.432, 2.211, 22.535]]}}, {"contact_face": "(001)", "contact_strains_percent": [2.1, -5.3], "area_angstrom2": 68.7, "formula": "As62Au16B54Y37", "electron_barrier_eV": 0.9, "hole_barrier_eV": 0.86, "interface_energy_J_per_m2": -0.5, "k_mesh": [4, 4, 1], "largest_force_eV_per_angstrom": 0.085, "relaxation_settled": true, "thickest_mixed_layer_angstrom": 2.5, "contact_atoms": 53, "contact_atoms_over_3.6_angstrom_from_the_semiconductors": 33, "structure_from_the_learned_potential": {"lattice_angstrom": [[6.769, 0.0, 0.0], [0.0, 10.154, 0.0], [-1.197, 5.035, 43.79]], "species": ["Au", "Au", "As", "Y", "Y", "Y", "Y", "Y", "Y", "As", "As", "As", "As", "As", "As", "B", "B", "B", "B", "B", "B", "As", "As", "As", "As", "As", "As", "B", "B", "B", "B", "B", "B", "As", "As", "As", "As", "As", "As", "B", "B", "B", "B", "B", "B", "As", "As", "As", "As", "As", "As", "B", "B", "B", "B", "B", "B", "As", "As", "As", "As", "As", "As", "B", "B", "B", "B", "B", "B", "As", "As", "As", "As", "As", "As", "B", "B", "B", "B", "B", "B", "As", "As", "As", "As", "As", "As", "B", "B", "B", "B", "B", "B", "As", "As", "As", "As", "As", "As", "B", "B", "B", "B", "B", "B", "As", "As", "As", "As", "As", "As", "B", "B", "B", "B", "B", "B", "As", "As", "As", "As", "As", "As", "Y", "Y", "Y", "Y", "Y", "Y", "As", "Au", "Y", "Au", "Y", "Y", "Au", "Au", "Y", "Y", "Y", "Y", "Au", "Au", "Y", "Y", "Y", "Y", "Au", "Au", "Y", "Y", "Y", "Y", "Au", "Au", "Y", "Y", "Y", "Y", "Au", "Au", "Y", "Y", "Y", "Y", "Au", "Au", "Y", "Y"], "cartesian_positions_angstrom": [[4.404, 6.758, -15.144], [1.791, 1.69, -15.16], [1.677, 6.764, -14.914], [4.409, 1.683, -14.344], [6.526, 5.01, -13.574], [6.538, 8.527, -13.559], [3.27, 4.968, -12.971], [3.279, 8.541, -12.965], [0.449, 1.696, -12.743], [5.125, 6.764, -11.476], [5.105, 0.068, -11.479], [5.107, 3.322, -11.476], [1.602, 6.766, -11.404], [1.694, 10.043, -11.26], [1.685, 3.504, -11.252], [3.378, 6.77, -10.23], [3.432, 10.133, -10.17], [3.43, 3.411, -10.172], [6.732, 6.769, -10.134], [6.745, 10.146, -10.139], [6.741, 3.393, -10.133], [3.399, 1.696, -8.99], [3.419, 8.449, -8.981], [3.418, 5.094, -8.98], [6.743, 8.455, -8.943], [6.756, 1.692, -8.946], [6.741, 5.088, -8.939], [1.702, 8.464, -7.798], [1.701, 5.077, -7.796], [1.7, 1.694, -7.793], [5.071, 1.695, -7.767], [5.071, 8.449, -7.75], [5.07, 5.095, -7.748], [1.7, 6.771, -6.592], [1.7, 0.001, -6.592], [1.701, 3.387, -6.591], [5.068, 0.001, -6.573], [5.068, 3.389, -6.573], [5.077, 6.772, -6.553], [3.381, 0.002, -5.38], [3.381, 3.385, -5.379], [3.38, 6.77, -5.375], [0.003, 0.0, -5.39], [0.003, 3.387, -5.39], [0.008, 6.77, -5.381], [3.383, 1.693, -4.186], [3.382, 5.078, -4.185], [3.382, 8.464, -4.185], [0.003, 1.694, -4.193], [0.004, 5.077, -4.189], [0.004, 8.464, -4.19], [5.077, 8.461, -2.992], [5.077, 1.692, -2.992], [5.077, 5.077, -2.992], [1.692, 8.461, -2.992], [1.692, 1.692, -2.992], [1.692, 5.077, -2.992], [5.077, 0.0, -1.795], [5.077, 3.384, -1.795], [5.077, 6.769, -1.795], [1.692, 0.0, -1.795], [1.692, 3.384, -1.795], [1.692, 6.769, -1.795], [0.0, 6.769, -0.598], [0.0, 0.0, -0.598], [0.0, 3.384, -0.598], [3.384, 6.769, -0.598], [3.384, 0.0, -0.598], [3.384, 3.384, -0.598], [0.0, 8.461, 0.598], [0.0, 1.692, 0.598], [0.0, 5.077, 0.598], [3.384, 8.461, 0.598], [3.384, 1.692, 0.598], [3.384, 5.077, 0.598], [1.692, 5.077, 1.795], [1.692, 8.461, 1.795], [1.692, 1.692, 1.795], [5.077, 5.077, 1.795], [5.077, 8.461, 1.795], [5.077, 1.692, 1.795], [1.692, 6.769, 2.992], [1.692, 0.0, 2.992], [1.692, 3.384, 2.992], [5.077, 6.769, 2.992], [5.077, 0.0, 2.992], [5.077, 3.384, 2.992], [3.387, 3.385, 4.19], [3.385, 6.768, 4.18], [3.387, -0.005, 4.19], [-0.004, 3.386, 4.19], [-0.0, 6.768, 4.178], [-0.004, -0.006, 4.19], [3.388, 5.087, 5.38], [3.388, 8.448, 5.383], [3.387, 1.69, 5.384], [-0.003, 5.09, 5.379], [-0.002, 8.446, 5.382], [-0.008, 1.69, 5.384], [1.692, 5.087, 6.568], [1.688, 1.688, 6.566], [1.692, 8.445, 6.572], [5.078, 5.098, 6.586], [5.078, 8.434, 6.589], [5.073, 1.689, 6.598], [1.688, 3.392, 7.727], [1.688, 10.141, 7.734], [5.078, 3.422, 7.762], [5.079, 10.112, 7.766], [1.69, 6.765, 7.774], [5.068, 6.766, 7.846], [3.382, 3.422, 8.933], [6.769, 3.406, 8.948], [3.382, 10.112, 8.943], [6.769, 10.125, 8.957], [0.021, 6.764, 9.031], [3.345, 6.764, 9.052], [3.363, 1.695, 10.031], [0.125, 1.694, 10.074], [0.203, 5.057, 10.238], [0.209, 8.465, 10.242], [3.159, 5.033, 10.262], [3.155, 8.492, 10.265], [5.116, 0.024, 11.604], [5.04, 6.764, 11.623], [5.116, 3.352, 11.637], [1.832, 1.698, 12.24], [1.516, 4.97, 12.983], [1.516, 8.548, 12.995], [3.526, 6.735, 14.041], [3.862, 1.659, 14.16], [6.578, 1.636, 14.458], [6.34, 6.729, 14.489], [4.422, 4.296, 15.349], [4.414, 9.167, 15.335], [0.576, 4.116, 15.805], [0.549, 9.32, 15.838], [2.232, 1.645, 16.587], [1.947, 6.726, 16.382], [5.484, 1.646, 17.731], [5.441, 6.736, 17.678], [3.84, 4.196, 18.319], [3.839, 9.261, 18.317], [1.0, 4.187, 18.669], [1.007, 9.264, 18.688], [3.052, 1.653, 20.15], [3.045, 6.723, 20.095], [0.185, 1.649, 20.242], [0.174, 6.722, 20.191], [5.275, 4.184, 20.931], [5.27, 9.262, 20.932], [1.896, 4.197, 22.242], [1.897, 9.258, 22.243], [3.538, 1.652, 23.025], [3.54, 6.727, 22.988], [6.385, 1.649, 23.097], [6.391, 6.725, 23.064], [4.309, 4.195, 24.602], [4.312, 9.255, 24.6], [0.398, 4.184, 24.727], [0.398, 9.267, 24.725], [2.028, 1.647, 25.482], [2.033, 6.724, 25.502], [5.35, 1.648, 26.75], [5.37, 6.72, 26.691], [3.951, 4.318, 27.634], [3.951, 9.123, 27.62], [1.061, 4.165, 27.562], [1.064, 9.284, 27.56]]}, "structure_relaxed_in_r2scan": {"lattice_angstrom": [[6.769, 0.0, 0.0], [0.0, 10.154, 0.0], [-1.153, 5.042, 43.824]], "species": ["Au", "Au", "As", "Y", "Y", "Y", "Y", "Y", "Y", "As", "As", "As", "As", "As", "As", "B", "B", "B", "B", "B", "B", "As", "As", "As", "As", "As", "As", "B", "B", "B", "B", "B", "B", "As", "As", "As", "As", "As", "As", "B", "B", "B", "B", "B", "B", "As", "As", "As", "As", "As", "As", "B", "B", "B", "B", "B", "B", "As", "As", "As", "As", "As", "As", "B", "B", "B", "B", "B", "B", "As", "As", "As", "As", "As", "As", "B", "B", "B", "B", "B", "B", "As", "As", "As", "As", "As", "As", "B", "B", "B", "B", "B", "B", "As", "As", "As", "As", "As", "As", "B", "B", "B", "B", "B", "B", "As", "As", "As", "As", "As", "As", "B", "B", "B", "B", "B", "B", "As", "As", "As", "As", "As", "As", "Y", "Y", "Y", "Y", "Y", "Y", "As", "Au", "Y", "Au", "Y", "Y", "Au", "Au", "Y", "Y", "Y", "Y", "Au", "Au", "Y", "Y", "Y", "Y", "Au", "Au", "Y", "Y", "Y", "Y", "Au", "Au", "Y", "Y", "Y", "Y", "Au", "Au", "Y", "Y", "Y", "Y", "Au", "Au", "Y", "Y"], "cartesian_positions_angstrom": [[4.336, 6.758, -15.152], [1.742, 1.69, -15.157], [1.652, 6.766, -14.967], [4.358, 1.681, -14.405], [6.464, 4.992, -13.634], [6.478, 8.56, -13.629], [3.216, 4.98, -12.909], [3.226, 8.522, -12.902], [0.419, 1.698, -12.716], [5.143, 6.763, -11.51], [5.107, 0.048, -11.503], [5.105, 3.33, -11.499], [1.609, 6.763, -11.413], [1.686, 10.079, -11.265], [1.684, 3.459, -11.252], [3.4, 6.767, -10.257], [3.439, 10.14, -10.197], [3.44, 3.397, -10.191], [6.744, 6.764, -10.167], [6.738, 10.142, -10.148], [6.734, 3.389, -10.142], [3.408, 1.69, -9.005], [3.427, 8.448, -8.995], [3.427, 5.088, -8.992], [6.744, 8.447, -8.967], [6.743, 1.688, -8.951], [6.743, 5.086, -8.964], [1.704, 8.46, -7.808], [1.704, 5.076, -7.807], [1.698, 1.691, -7.801], [5.071, 1.69, -7.762], [5.078, 8.446, -7.757], [5.078, 5.091, -7.754], [1.703, 6.768, -6.599], [1.702, -0.004, -6.598], [1.702, 3.385, -6.598], [5.073, -0.005, -6.574], [5.072, 3.386, -6.574], [5.079, 6.769, -6.558], [3.384, -0.002, -5.383], [3.384, 3.385, -5.382], [3.382, 6.769, -5.379], [0.006, -0.001, -5.391], [0.006, 3.386, -5.392], [0.012, 6.769, -5.386], [3.382, 1.691, -4.188], [3.381, 5.076, -4.186], [3.381, 8.461, -4.186], [0.004, 1.692, -4.193], [0.005, 5.077, -4.19], [0.005, 8.46, -4.19], [5.077, 8.461, -2.992], [5.077, 1.692, -2.992], [5.077, 5.077, -2.992], [1.692, 8.461, -2.992], [1.692, 1.692, -2.992], [1.692, 5.077, -2.992], [5.077, 0.0, -1.795], [5.077, 3.384, -1.795], [5.077, 6.769, -1.795], [1.692, 0.0, -1.795], [1.692, 3.384, -1.795], [1.692, 6.769, -1.795], [0.0, 6.769, -0.598], [0.0, 0.0, -0.598], [0.0, 3.384, -0.598], [3.384, 6.769, -0.598], [3.384, 0.0, -0.598], [3.384, 3.384, -0.598], [0.0, 8.461, 0.598], [0.0, 1.692, 0.598], [0.0, 5.077, 0.598], [3.384, 8.461, 0.598], [3.384, 1.692, 0.598], [3.384, 5.077, 0.598], [1.692, 5.077, 1.795], [1.692, 8.461, 1.795], [1.692, 1.692, 1.795], [5.077, 5.077, 1.795], [5.077, 8.461, 1.795], [5.077, 1.692, 1.795], [1.692, 6.769, 2.992], [1.692, 0.0, 2.992], [1.692, 3.384, 2.992], [5.077, 6.769, 2.992], [5.077, 0.0, 2.992], [5.077, 3.384, 2.992], [3.386, 3.387, 4.194], [3.384, 6.769, 4.182], [3.386, -0.004, 4.194], [-0.003, 3.388, 4.194], [0.001, 6.769, 4.18], [-0.003, -0.004, 4.194], [3.386, 5.091, 5.387], [3.387, 8.447, 5.389], [3.385, 1.691, 5.39], [-0.001, 5.094, 5.385], [-0.001, 8.444, 5.386], [-0.006, 1.692, 5.389], [1.691, 5.092, 6.583], [1.687, 1.691, 6.582], [1.691, 8.444, 6.585], [5.078, 5.104, 6.586], [5.079, 8.434, 6.588], [5.073, 1.692, 6.596], [1.687, 3.402, 7.756], [1.688, 10.135, 7.76], [5.08, 3.424, 7.761], [5.082, 10.113, 7.765], [1.69, 6.767, 7.814], [5.071, 6.769, 7.848], [3.383, 3.428, 8.94], [6.764, 3.414, 8.96], [3.383, 10.109, 8.944], [6.766, 10.122, 8.967], [0.023, 6.767, 9.055], [3.35, 6.768, 9.067], [3.388, 1.693, 10.015], [0.121, 1.695, 10.077], [0.16, 5.057, 10.262], [0.165, 8.473, 10.266], [3.22, 5.038, 10.279], [3.216, 8.495, 10.28], [5.107, 0.036, 11.558], [5.039, 6.766, 11.559], [5.102, 3.341, 11.574], [1.84, 1.708, 12.186], [1.549, 4.988, 12.87], [1.555, 8.55, 12.885], [3.598, 6.743, 14.046], [3.894, 1.652, 14.136], [6.578, 1.638, 14.415], [6.417, 6.751, 14.41], [4.477, 4.298, 15.361], [4.458, 9.168, 15.376], [0.622, 4.09, 15.738], [0.59, 9.356, 15.783], [2.248, 1.651, 16.574], [1.907, 6.728, 16.322], [5.475, 1.648, 17.724], [5.433, 6.734, 17.714], [3.818, 4.176, 18.306], [3.816, 9.283, 18.319], [0.976, 4.18, 18.63], [0.978, 9.276, 18.649], [3.026, 1.656, 20.117], [2.999, 6.725, 20.061], [0.173, 1.654, 20.219], [0.154, 6.726, 20.19], [5.272, 4.195, 20.916], [5.268, 9.263, 20.922], [1.888, 4.19, 22.24], [1.892, 9.267, 22.243], [3.533, 1.65, 22.987], [3.532, 6.727, 22.963], [6.36, 1.651, 23.1], [6.376, 6.729, 23.086], [4.313, 4.198, 24.598], [4.315, 9.256, 24.604], [0.397, 4.214, 24.714], [0.4, 9.242, 24.714], [2.037, 1.653, 25.428], [2.052, 6.728, 25.496], [5.319, 1.653, 26.766], [5.403, 6.723, 26.695], [3.972, 4.338, 27.597], [3.978, 9.108, 27.601], [1.106, 4.166, 27.551], [1.11, 9.294, 27.55]]}}], "notes_on_the_results": {"notes": ["in cells 1 and 2 the two interfaces together are rich in the semiconductor's anions, as the search could choose among a face's endings and add atoms; a real contact with fewer to draw on could have another barrier", "in all of its cells the two crystals have mixed, so the interface isn't abrupt: the barrier there is that of the mixed layer found, and not of the contact's own crystal and face, and the interface energy includes the heat of that reaction, as far as this thin cell and short search let it go", "the search could add or remove atoms at the chemical potentials given, as if from a reservoir, and the interface energy includes what that gained; had the two crystals been their only source, with pure elements left over, the same cells would give −0.24 J/m², or less if those elements reacted in turn"]}, "run_times": ["structure search with the learned potential PET-MAD, 2 runs (157 to 169 atoms): 869 to 1,129 s each on 16 vCPUs (AMD EPYC).", "r²SCAN relaxation in our DFT code, 2 runs (157 to 169 atoms): 206 to 563 s each on 16 vCPUs (AMD EPYC, Intel Xeon).", "r²SCAN single point in our DFT code (157 atoms): 1,298 s on 16 vCPUs (Intel Xeon).", "r²SCAN single point in our DFT code (169 atoms): 161 s on 60 vCPUs (AMD EPYC)."]}